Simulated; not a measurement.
{"formula": "SrTcF6", "space_group": "R-3m", "property": "a calculation that gave no result", "of": {"calculation": "magnetocrystalline anisotropy", "settings": {"functional": "r2SCAN", "self-consistent": false}}, "method": {"name": "magnetocrystalline anisotropy, for the crystal as relaxed in r²SCAN", "program": "dft"}, "notes": ["The remaining notes are on the crystal's structure and ground state.", "r²SCAN can choose the wrong magnetic order, or give one to a crystal that really has none."], "caution": "The crystal's structure or ground state is in some doubt; see the notes after the results.", "structure": {"cell": {"a": 7.225, "c": 7.112}, "sites": [["Sr", "3a", 0, 0, 0], ["Tc", "3b", 0, 0, 0.5], ["F", "18h", 0.1208, 0.8792, 0.6703]], "relaxed_in": "r²SCAN", "starting_structure": "a calculated one from the Alexandria database"}, "ground_state": {"method": "r²SCAN", "program": "dft", "energy_above_hull_meV_per_atom": 7, "magnetic_order": "ferromagnetic", "kind_of_order_is_decided_in_this_method": false}, "notes_on_the_results": {"notes": ["The anisotropy is not settled, since second variation couldn't be solved, and self-consistent runs alone aren't made for an order of so low a symmetry. The finest k-mesh has 80 points, with a smearing of 0.05 eV.", "The remaining notes are on the crystal's structure and ground state.", "The crystal's relaxation began in space group C2/m with 8 atoms in the primitive cell, and ended within 0.03 Å of the higher symmetry of space group R-3m.", "The crystal lies 7 meV per atom above another structure of this formula, one built by analogy with a form of BaIrF₆, in space group R-3.", "The magnetic order is undecided, since the lowest states are too close to rank with confidence.", "The gap depends on the order: in r²SCAN and on the same k-points, another state, with opposed spins and no net moment, has a gap that is 0.20 eV wider.", "Without a U, the gap in r²SCAN of a compound with moments on an open d shell can be several times too narrow."]}, "run_times": {"this_calculation": ["r²SCAN single point with force-theorem magnetic anisotropy, stopped by an error (8 atoms, 80 k-points, spin-polarised): 7 s on 16 vCPUs (Intel Xeon).", "r²SCAN single point (8 atoms, 80 k-points, spin-polarised): 11 s on 4 vCPUs (Intel Xeon).", "pymatgen, Ewald sums of magnetic dipoles: 1 s on 4 vCPUs (AMD EPYC).", "Together these used 2.7 vCPU-minutes."]}}